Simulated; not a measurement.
{"formula": "Ag2InAlSe4", "space_group": "I-4", "property": "phonon spectrum", "method": {"name": "harmonic phonons by finite displacements in r²SCAN+rVV10", "program": "The DFT code for the forces and phonopy 4.13 for the interpolation, with our own scripts for the force constants and sums", "known_error": "In our tests of r²SCAN on insulators without moments, the highest optical frequency at Γ, without any longitudinal shift, was typically 1.3% from the measured one (91 crystals) and the entropy at 298 K 1.2% (62), with nine in ten within about 6 and 4%, but one soft polar mode was 30% too low."}, "notes": ["The force constants are from frozen waves at 4 distinct wavevectors, on a superlattice that is at least 12 Å across.", "The LO–TO splitting is from Born charges and ε∞ found by perturbation theory with r²SCAN.", "The optical frequencies at Γ are without the shift of the longitudinal modes.", "The sums over the modes are given whether or not the crystal survives to each temperature, and leave out anharmonicity and thermal expansion.", "An instability between the calculated wavevectors could be missed, as could a weak one to a uniform strain.", "The Debye temperature is that of a Debye spectrum with the same mean frequency, and can lie far from the usual one, which rests on the sound waves.", "The dispersion's lines are in the reciprocal axes of the conventional cell, and run from Γ up to the wave that doubles the primitive cell. A point with * is interpolated, which is least sure for the lowest branches, and can make a real mode imaginary. At ζ = 0 the longitudinal modes have their shift for that direction.", "Wavevectors q are in the reciprocal axes of the conventional cell.", "The remaining notes are on the crystal's structure and ground state.", "r²SCAN+rVV10 puts Cu's and Ag's filled d levels too high, so such a compound's gap is typically 0.6 to 1.1 eV too narrow, and can close."], "structure": {"cell": {"a": 6.051, "c": 11.316}, "sites": [["Ag", "2a", 0, 0, 0], ["Ag", "2c", 0, 0.5, 0.25], ["In", "2b", 0, 0, 0.5], ["Al", "2d", 0, 0.5, 0.75], ["Se", "8g", 0.2292, 0.2652, 0.632]], "relaxed_in": "r²SCAN+rVV10", "starting_structure": "a calculated one from the Materials Project"}, "values": {"has_imaginary_modes": false, "highest_frequency_cm-1": 369, "optical_frequencies_at_gamma_cm-1": [20, 20, 49, 54, 74, 74, 128, 128, 143, 152, 157, 158, 158, 171, 206, 211, 211, 215, 340, 353, 353], "highest_longitudinal_frequency_at_gamma_cm-1": 369, "frequencies_at_zone_boundary_cm-1": {"q = (0, 0, 1)": [21, 21, 38, 41, 41, 44, 62, 62, 91, 121, 134, 134, 152, 155, 155, 155, 184, 189, 213, 213, 229, 358, 359, 359], "q = (1/2, 0, 1/2)": [25, 30, 35, 43, 49, 60, 66, 71, 95, 114, 122, 135, 143, 154, 160, 165, 177, 195, 211, 217, 224, 338, 359, 366], "q = (1/2, 1/2, 0)": [27, 27, 33, 35, 39, 45, 64, 68, 99, 122, 133, 140, 150, 151, 152, 157, 187, 188, 210, 217, 223, 347, 356, 367]}, "dispersion_cm-1": {"(ζ, 0, 0)": {"ζ = 0": [0, 0, 0, 20, 20, 49, 54, 74, 75, 128, 134, 143, 152, 157, 158, 160, 171, 206, 211, 215, 220, 340, 352, 369], "ζ = 1/4*": [18, 23, 26, 30, 46, 50, 58, 72, 75, 123, 128, 143, 148, 153, 160, 165, 173, 200, 212, 215, 222, 338, 355, 368], "ζ = 1/2*": [29, 33, 34, 39, 52, 60, 61, 73, 90, 116, 122, 136, 143, 154, 160, 165, 177, 194, 212, 218, 223, 339, 359, 365], "ζ = 3/4*": [26, 31, 38, 40, 47, 50, 61, 69, 95, 123, 128, 129, 147, 154, 157, 161, 182, 190, 213, 216, 226, 349, 360, 362], "ζ = 1": [21, 21, 38, 41, 41, 44, 62, 62, 91, 121, 134, 134, 152, 155, 155, 155, 184, 189, 213, 213, 229, 358, 359, 359]}, "(ζ, ζ, 0)": {"ζ = 0": [0, 0, 0, 20, 20, 49, 54, 74, 75, 128, 134, 143, 152, 157, 158, 160, 171, 206, 211, 215, 220, 340, 352, 369], "ζ = 1/8*": [15, 16, 25, 26, 34, 50, 56, 72, 75, 127, 129, 143, 151, 152, 160, 164, 172, 203, 213, 214, 221, 339, 354, 368], "ζ = 1/4*": [22, 27, 30, 33, 50, 56, 64, 67, 78, 118, 129, 142, 148, 150, 158, 167, 174, 198, 212, 215, 223, 340, 358, 366], "ζ = 3/8*": [26, 30, 32, 34, 46, 50, 64, 68, 92, 118, 131, 141, 147, 150, 156, 162, 180, 194, 211, 216, 223, 344, 358, 366], "ζ = 1/2": [27, 27, 33, 35, 39, 45, 64, 68, 99, 122, 133, 140, 150, 151, 152, 157, 187, 188, 210, 217, 223, 347, 356, 367]}, "(0, 0, ζ)": {"ζ = 0": [0, 0, 0, 20, 20, 49, 54, 74, 74, 128, 128, 152, 152, 158, 158, 159, 171, 206, 211, 211, 221, 352, 352, 358], "ζ = 1/4*": [9, 9, 23, 23, 26, 48, 54, 73, 73, 129, 129, 149, 152, 158, 158, 158, 173, 203, 211, 211, 223, 354, 354, 358], "ζ = 1/2*": [16, 16, 29, 29, 40, 47, 62, 70, 70, 131, 131, 140, 152, 157, 157, 157, 176, 198, 212, 212, 227, 356, 356, 358], "ζ = 3/4*": [20, 20, 37, 37, 39, 45, 65, 65, 80, 129, 133, 133, 152, 156, 156, 156, 181, 193, 213, 213, 229, 358, 358, 358], "ζ = 1": [21, 21, 38, 41, 41, 44, 62, 62, 91, 121, 134, 134, 152, 155, 155, 155, 184, 189, 213, 213, 229, 358, 359, 359]}}, "density_of_states": {"bin_width_cm-1": 20, "percent_of_modes": [1, 15, 9, 9, 3, 2, 10, 14, 6, 5, 9, 4, 0, 0, 0, 0, 1, 7, 5]}, "mean_frequency_cm-1": 147, "mean_frequency_by_element_cm-1": {"Ag": 73, "In": 123, "Al": 309, "Se": 150}, "debye_temperature_of_the_mean_frequency_K": 283, "widest_gap_cm-1": 109, "branch_groups": [{"branches": 9, "range_cm-1": [0, 101], "kinetic_energy_percent": {"Ag": 48, "Se": 31, "In": 18}}, {"branches": 12, "range_cm-1": [114, 229], "kinetic_energy_percent": {"Se": 72, "Ag": 14, "In": 11}}, {"branches": 3, "range_cm-1": [338, 369], "kinetic_energy_percent": {"Al": 82, "Se": 18}}], "zero_point_energy_meV_per_atom": 27.4, "vibrational_free_energy_meV_per_atom": {"50 K": 26, "100 K": 19, "200 K": -8, "298 K": -45, "600 K": -203, "1000 K": -472}, "vibrational_entropy_J_per_K_mol_atoms": {"50 K": 8.6, "100 K": 18.2, "200 K": 32.0, "298 K": 41.1, "600 K": 58.0, "1000 K": 70.6}, "isochoric_heat_capacity_J_per_K_mol_atoms": {"50 K": 10.5, "100 K": 17.2, "200 K": 22.1, "298 K": 23.5, "600 K": 24.6, "1000 K": 24.8}, "isochoric_specific_heat_at_298_K_J_per_g_K": 0.28, "mean_on_site_force_constant_N_per_m": {"Ag": 49, "In": 141, "Al": 168, "Se": 130}, "rms_displacement_along_one_axis_at_298_K_Å": {"Ag": 0.199, "In": 0.131, "Al": 0.119, "Se": 0.138}, "rms_displacement_along_one_axis_at_0_K_Å": {"Ag": 0.057, "In": 0.044, "Al": 0.054, "Se": 0.047}, "rms_displacement_by_axis_at_298_K_Å": {"Ag": {"c": 0.2, "perpendicular to c": 0.199}, "In": {"c": 0.13, "perpendicular to c": 0.132}, "Al": {"c": 0.119, "perpendicular to c": 0.12}, "Se": {"c": 0.148, "perpendicular to c": 0.132}}}, "ground_state": {"method": "r²SCAN+rVV10", "program": "dft", "energy_above_hull_meV_per_atom": 1, "magnetic_order": "none"}, "notes_on_the_results": {"notes": ["The zone's boundary is listed only where a wave doubles the cell. The softest mode there has 68% of its kinetic energy on Ag and 32% on Se, and moves the atoms mostly perpendicular to c. Ag moves furthest."]}, "run_times": {"this_property": ["r²SCAN+rVV10 single point (8 atoms, 128 k-points): 23 s on 4 vCPUs (AMD EPYC).", "r²SCAN+rVV10 single point, 58 runs: from 10 s (8 atoms, 128 k-points) to 49 s (16 atoms, 64 k-points) on 16 vCPUs (AMD EPYC), summing to 19 min.", "r²SCAN DFPT permittivity and Born charges with their ground state (8 atoms, 5×5×5 k-mesh, 8×8×8 k-mesh for the density and further k-points of its own for the field's response): 79 s on 16 vCPUs (AMD EPYC).", "phonopy, phonon spectrum and thermal properties from given force constants (8 atoms): 3 s on 4 vCPUs (AMD EPYC).", "phonopy, phonon density of states from given force constants (8 atoms): 2 s on 4 vCPUs (AMD EPYC).", "phonopy, phonon dispersion from given force constants (8 atoms): 2 s on 4 vCPUs (AMD EPYC).", "Together these used 5.3 vCPU-hours."]}}